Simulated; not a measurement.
{"material": "RhPb₂ on AlGaSb₂(001)", "family": "metallic compounds on III–V and II–VI semiconductors", "design": {"semiconductor": "AlGaSb2", "face": "(001)", "contact": "RhPb2"}, "name": "RhPb₂ on AlGaSb₂(001)", "semiconductor": "AlGaSb2", "semiconductor_face": "(001)", "contact": "RhPb2", "contact_structure": "relaxed from COD 1524519", "contact_space_group": "I4/mcm", "spin": "none, so any magnetic order is left out", "terminating_element": null, "segregated_element": null, "method": "Periodic cells of alternating semiconductor and contact, each with two interfaces and its own orientation of the contact, which takes the strain. The learned potential PET-MAD chose each cell's endings and arrangement. Our DFT code then relaxed all but the semiconductor's middle in r²SCAN (PAW, 480 eV). A barrier joins r²SCAN's Fermi level to the bulk's HSE06 band edges through the electrostatic potential in that middle, with spin–orbit coupling in the valence edge. It and the interface energy are means of the cell's two interfaces. The interface energy is against the bulk semiconductor and the strained contact, whose strain energy is the learned potential's, at the chemical potentials given, which are in the middle of any range that is left free, and against the pure element for any added atoms. That with no reservoir has each cell at the potentials that favour it least, of those that the two crystals allow with the difference between the two mixed elements held as given. A relaxation has settled once its forces are under 0.12 eV/Å and the next step promises under 0.03 eV, or once they are under 0.35 eV/Å and two steps have gained under 0.03 eV.", "check_against_measurements": {"summary": "This method failed its comparison with measurements on such contacts. Against 47 published barriers of cleanly laid contacts on III–V crystals, nearly all pure metals and two on an antimony-covered face, it was 0.30 eV off (root mean square), and 0.19 eV too low on average. The difference between two contacts on one crystal was 0.22 eV off, which is worse than the 0.17 eV of predicting none, though the difference between two semiconductors under one metal did beat that. These compounds, the ordered alloys and interface energies are unchecked. So these values are this method's, and aren't known to be a real contact's.", "properties": {}}, "notes": ["every interface is clean and at 0 K; the search lets the outer 3 to 4 Å of each crystal mix, which for a reactive metal can take up most or all of the contact, as that may be only 11 Å thick", "the search is short and can miss the lowest arrangement, and the barriers have no image lowering or band bending", "the k-mesh is shifted to leave out the zone's centre, so states at a band's very edge aren't sampled; a negative barrier means that the Fermi level lies in the band, and its size is rough", "VASP supplied the band edges' small steps from the k-mesh to the true extrema, and the spin–orbit shift", "the two mixed elements' chemical potentials differ as the energies of formation of AlSb and GaSb do, or as nearly as the contact allows", "AlGaSb₂ is an ordered crystal, which stands for the alloy with equal parts", "a parent compound's calculated gap is 0.2 to 0.4 eV too narrow, so this crystal's is probably narrower than the real alloy's"], "caution": "Some of these results are doubtful; see the notes after them.", "electron_barrier_eV": 0.53, "hole_barrier_eV": 0.32, "hse06_band_gap_eV": 0.85, "interface_energy_J_per_m2": 0.43, "interface_energy_with_no_reservoir_J_per_m2": 0.53, "values_are": "means over the cells", "cells_without_a_result": 0, "barrier_standard_error_eV": 0.08, "barrier_standard_error_is": "from the 0.14 eV by which such a contact's cells usually scatter", "chemical_potentials_against_the_elements_eV": {"Al": -0.3, "Ga": -0.23, "Sb": -0.23, "Rh": -0.17, "Pb": -0.08}, "cells": [{"contact_face": "(101)", "contact_strains_percent": [-2.4, -2.8], "area_angstrom2": 114.0, "formula": "Al24Ga30Pb48Rh24Sb54", "electron_barrier_eV": 0.51, "hole_barrier_eV": 0.34, "interface_energy_J_per_m2": 0.35, "k_mesh": [4, 2, 1], "largest_force_eV_per_angstrom": 0.048, "relaxation_settled": true, "thickest_mixed_layer_angstrom": 0.6, "contact_atoms": 72, "contact_atoms_over_3.6_angstrom_from_the_semiconductors": 47, "structure_from_the_learned_potential": {"lattice_angstrom": [[8.716, 0.0, 0.0], [0.0, 13.075, 0.0], [-0.944, -2.648, 42.163]], "species": ["Pb", "Pb", "Pb", "Pb", "Rh", "Rh", "Rh", "Rh", "Pb", "Pb", "Pb", "Pb", "Pb", "Pb", "Pb", "Pb", "Rh", "Rh", "Rh", "Pb", "Rh", "Pb", "Pb", "Pb", "Ga", "Ga", "Pb", "Ga", "Ga", "Ga", "Sb", "Sb", "Sb", "Sb", "Sb", "Sb", "Al", "Al", "Al", "Al", "Al", "Al", "Sb", "Sb", "Sb", "Sb", "Sb", "Sb", "Ga", "Ga", "Ga", "Ga", "Ga", "Ga", "Sb", "Sb", "Sb", "Sb", "Sb", "Sb", "Al", "Al", "Al", "Al", "Al", "Al", "Sb", "Sb", "Sb", "Sb", "Sb", "Sb", "Ga", "Ga", "Ga", "Ga", "Ga", "Ga", "Sb", "Sb", "Sb", "Sb", "Sb", "Sb", "Al", "Al", "Al", "Al", "Al", "Al", "Sb", "Sb", "Sb", "Sb", "Sb", "Sb", "Ga", "Ga", "Ga", "Ga", "Ga", "Ga", "Sb", "Sb", "Sb", "Sb", "Sb", "Sb", "Al", "Al", "Al", "Al", "Al", "Al", "Sb", "Sb", "Sb", "Sb", "Sb", "Sb", "Ga", "Ga", "Ga", "Ga", "Ga", "Ga", "Sb", "Sb", "Sb", "Sb", "Sb", "Sb", "Pb", "Pb", "Rh", "Pb", "Ga", "Rh", "Rh", "Rh", "Pb", "Pb", "Pb", "Pb", "Pb", "Pb", "Pb", "Pb", "Rh", "Rh", "Rh", "Rh", "Pb", "Pb", "Pb", "Pb", "Pb", "Pb", "Pb", "Pb", "Rh", "Rh", "Rh", "Rh", "Pb", "Pb", "Pb", "Pb", "Pb", "Pb", "Pb", "Pb", "Rh", "Rh", "Rh", "Rh", "Pb", "Pb", "Pb", "Pb"], "cartesian_positions_angstrom": [[0.542, 0.855, -18.775], [4.884, 10.618, -18.79], [0.53, 7.335, -18.75], [4.904, 4.088, -18.703], [2.313, 11.744, -18.5], [6.626, 8.443, -18.441], [2.251, 5.154, -18.37], [6.698, 1.927, -18.37], [8.45, 10.67, -18.045], [4.049, 0.902, -18.01], [4.011, 7.405, -17.934], [8.344, 4.157, -17.863], [6.877, 12.916, -16.479], [2.396, 3.023, -16.376], [6.726, 6.365, -16.333], [2.444, 9.586, -16.303], [8.541, 8.488, -16.242], [4.276, 11.83, -16.246], [4.194, 5.109, -16.167], [1.64, 12.651, -15.812], [8.525, 2.062, -15.806], [6.093, 9.739, -15.737], [1.447, 6.13, -15.645], [5.784, 2.758, -15.51], [4.446, 12.933, -14.098], [0.042, 3.872, -14.119], [4.302, 7.749, -14.058], [8.691, 8.656, -13.869], [4.316, 4.86, -13.728], [8.696, 0.872, -13.688], [6.619, 4.378, -12.398], [2.255, 0.114, -12.375], [6.519, 13.087, -12.354], [2.107, 4.322, -12.32], [2.094, 8.714, -12.273], [6.572, 8.68, -12.235], [2.166, 10.974, -10.834], [6.51, 2.208, -10.814], [2.096, 6.508, -10.762], [6.548, 10.912, -10.775], [6.598, 6.491, -10.743], [2.241, 2.203, -10.725], [4.345, 6.521, -9.284], [4.343, 10.914, -9.263], [8.712, 2.167, -9.266], [0.012, 10.91, -9.241], [4.396, 2.2, -9.187], [8.711, 6.511, -9.15], [-0.002, 0.01, -7.696], [8.715, 4.313, -7.678], [8.718, 8.729, -7.684], [4.36, -0.004, -7.69], [4.358, 4.39, -7.685], [4.355, 8.707, -7.724], [6.537, 13.075, -6.152], [6.537, 4.358, -6.152], [6.537, 8.716, -6.152], [2.179, 0.0, -6.152], [2.179, 4.358, -6.152], [2.179, 8.716, -6.152], [6.537, 10.896, -4.608], [6.537, 2.179, -4.608], [6.537, 6.537, -4.608], [2.179, 10.896, -4.608], [2.179, 2.179, -4.608], [2.179, 6.537, -4.608], [0.0, 10.896, -3.064], [8.716, 2.179, -3.064], [8.716, 6.537, -3.064], [4.358, 10.896, -3.064], [4.358, 2.179, -3.064], [4.358, 6.537, -3.064], [0.0, 0.0, -1.532], [8.716, 4.358, -1.532], [8.716, 8.716, -1.532], [4.358, 0.0, -1.532], [4.358, 4.358, -1.532], [4.358, 8.716, -1.532], [6.537, 13.075, 0.0], [6.537, 4.358, 0.0], [6.537, 8.716, 0.0], [2.179, 0.0, 0.0], [2.179, 4.358, 0.0], [2.179, 8.716, 0.0], [6.537, 10.896, 1.544], [6.537, 2.179, 1.544], [6.537, 6.537, 1.544], [2.179, 10.896, 1.544], [2.179, 2.179, 1.544], [2.179, 6.537, 1.544], [0.0, 10.896, 3.088], [8.716, 2.179, 3.088], [8.716, 6.537, 3.088], [4.358, 10.896, 3.088], [4.358, 2.179, 3.088], [4.358, 6.537, 3.088], [0.0, 0.0, 4.62], [8.716, 4.358, 4.62], [8.716, 8.716, 4.62], [4.358, 0.0, 4.62], [4.358, 4.358, 4.62], [4.358, 8.716, 4.62], [6.537, 13.075, 6.152], [6.537, 4.358, 6.152], [6.537, 8.716, 6.152], [2.179, 0.0, 6.152], [2.179, 4.358, 6.152], [2.179, 8.716, 6.152], [6.546, 10.901, 7.746], [6.504, 2.178, 7.712], [6.543, 6.536, 7.638], [2.171, 10.898, 7.616], [2.196, 2.18, 7.736], [2.158, 6.53, 7.711], [4.405, 6.511, 9.18], [4.256, 10.92, 9.208], [8.652, 6.499, 9.228], [0.106, 10.898, 9.239], [8.689, 2.174, 9.255], [4.367, 2.185, 9.346], [4.362, 8.697, 10.677], [0.082, 8.67, 10.75], [8.624, 4.339, 10.822], [0.106, 0.015, 10.819], [4.46, 4.431, 10.849], [4.267, 13.034, 10.873], [6.563, 9.355, 12.114], [6.571, 12.288, 12.159], [2.152, 4.734, 12.24], [2.244, 8.001, 12.275], [6.545, 4.176, 12.524], [2.164, 0.506, 12.557], [5.069, 1.694, 14.059], [0.723, 11.244, 14.106], [2.168, 2.932, 14.2], [5.047, 7.835, 14.303], [0.414, 4.619, 14.693], [6.875, 5.639, 14.695], [2.49, 8.988, 14.681], [6.772, 12.515, 14.726], [8.603, 7.806, 14.808], [4.268, 11.155, 14.819], [8.601, 1.447, 14.864], [4.169, 4.7, 15.067], [7.008, 10.133, 16.385], [2.627, 0.314, 16.406], [2.586, 6.882, 16.552], [6.943, 3.518, 16.571], [4.306, 2.532, 16.848], [0.05, 12.386, 16.842], [0.039, 5.768, 16.949], [4.408, 9.08, 16.915], [1.784, 10.196, 17.209], [1.769, 3.586, 17.254], [6.096, 0.363, 17.266], [6.177, 6.889, 17.308], [0.151, 1.436, 18.799], [4.518, 11.272, 18.779], [0.171, 8.039, 18.793], [4.504, 4.722, 18.813], [1.909, 5.833, 19.208], [6.249, 2.524, 19.203], [1.914, 12.328, 19.178], [6.275, 9.094, 19.172], [8.031, 4.714, 19.589], [3.653, 1.438, 19.548], [8.011, 11.277, 19.512], [3.673, 8.01, 19.565], [2.067, 3.612, 21.131], [6.421, 0.36, 21.132], [2.05, 10.175, 21.075], [6.407, 6.885, 21.085], [3.806, 5.803, 21.474], [8.168, 2.552, 21.478], [3.818, 12.352, 21.484], [8.167, 9.059, 21.437], [1.203, 6.864, 21.863], [5.551, 3.602, 21.896], [1.21, 0.37, 21.884], [5.574, 10.157, 21.867]]}, "structure_relaxed_in_r2scan": {"lattice_angstrom": [[8.716, 0.0, 0.0], [0.0, 13.075, 0.0], [-1.021, -2.658, 42.151]], "species": ["Pb", "Pb", "Pb", "Pb", "Rh", "Rh", "Rh", "Rh", "Pb", "Pb", "Pb", "Pb", "Pb", "Pb", "Pb", "Pb", "Rh", "Rh", "Rh", "Pb", "Rh", "Pb", "Pb", "Pb", "Ga", "Ga", "Pb", "Ga", "Ga", "Ga", "Sb", "Sb", "Sb", "Sb", "Sb", "Sb", "Al", "Al", "Al", "Al", "Al", "Al", "Sb", "Sb", "Sb", "Sb", "Sb", "Sb", "Ga", "Ga", "Ga", "Ga", "Ga", "Ga", "Sb", "Sb", "Sb", "Sb", "Sb", "Sb", "Al", "Al", "Al", "Al", "Al", "Al", "Sb", "Sb", "Sb", "Sb", "Sb", "Sb", "Ga", "Ga", "Ga", "Ga", "Ga", "Ga", "Sb", "Sb", "Sb", "Sb", "Sb", "Sb", "Al", "Al", "Al", "Al", "Al", "Al", "Sb", "Sb", "Sb", "Sb", "Sb", "Sb", "Ga", "Ga", "Ga", "Ga", "Ga", "Ga", "Sb", "Sb", "Sb", "Sb", "Sb", "Sb", "Al", "Al", "Al", "Al", "Al", "Al", "Sb", "Sb", "Sb", "Sb", "Sb", "Sb", "Ga", "Ga", "Ga", "Ga", "Ga", "Ga", "Sb", "Sb", "Sb", "Sb", "Sb", "Sb", "Pb", "Pb", "Rh", "Pb", "Ga", "Rh", "Rh", "Rh", "Pb", "Pb", "Pb", "Pb", "Pb", "Pb", "Pb", "Pb", "Rh", "Rh", "Rh", "Rh", "Pb", "Pb", "Pb", "Pb", "Pb", "Pb", "Pb", "Pb", "Rh", "Rh", "Rh", "Rh", "Pb", "Pb", "Pb", "Pb", "Pb", "Pb", "Pb", "Pb", "Rh", "Rh", "Rh", "Rh", "Pb", "Pb", "Pb", "Pb"], "cartesian_positions_angstrom": [[0.56, 0.806, -18.798], [4.896, 10.596, -18.785], [0.544, 7.332, -18.74], [4.918, 4.062, -18.736], [2.336, 11.716, -18.534], [6.633, 8.449, -18.474], [2.237, 5.138, -18.403], [6.737, 1.907, -18.401], [8.47, 10.636, -18.047], [4.07, 0.871, -18.039], [4.016, 7.373, -17.934], [8.347, 4.146, -17.882], [6.84, 12.909, -16.495], [2.362, 2.995, -16.429], [6.715, 6.351, -16.346], [2.429, 9.592, -16.273], [8.511, 8.459, -16.211], [4.213, 11.829, -16.214], [4.179, 5.053, -16.221], [1.61, 12.666, -15.849], [8.476, 2.075, -15.799], [6.082, 9.729, -15.762], [1.486, 6.148, -15.667], [5.799, 2.782, -15.54], [4.408, 12.842, -14.042], [0.044, 3.911, -14.137], [4.361, 7.735, -14.012], [8.673, 8.673, -13.85], [4.311, 4.869, -13.766], [8.699, 0.918, -13.673], [6.625, 4.398, -12.399], [2.242, 0.108, -12.352], [6.522, 13.085, -12.356], [2.105, 4.309, -12.327], [2.12, 8.73, -12.293], [6.578, 8.723, -12.195], [2.16, 10.965, -10.814], [6.51, 2.221, -10.815], [2.097, 6.514, -10.78], [6.549, 10.939, -10.737], [6.596, 6.509, -10.733], [2.232, 2.206, -10.707], [4.34, 6.52, -9.277], [4.338, 10.915, -9.242], [8.703, 2.173, -9.247], [0.016, 10.919, -9.214], [4.396, 2.203, -9.182], [8.719, 6.52, -9.149], [-0.001, 0.02, -7.683], [8.716, 4.324, -7.672], [8.719, 8.729, -7.678], [4.361, 0.001, -7.684], [4.359, 4.389, -7.68], [4.353, 8.704, -7.718], [6.537, 13.075, -6.152], [6.537, 4.358, -6.152], [6.537, 8.716, -6.152], [2.179, 0.0, -6.152], [2.179, 4.358, -6.152], [2.179, 8.716, -6.152], [6.537, 10.896, -4.608], [6.537, 2.179, -4.608], [6.537, 6.537, -4.608], [2.179, 10.896, -4.608], [2.179, 2.179, -4.608], [2.179, 6.537, -4.608], [0.0, 10.896, -3.064], [8.716, 2.179, -3.064], [8.716, 6.537, -3.064], [4.358, 10.896, -3.064], [4.358, 2.179, -3.064], [4.358, 6.537, -3.064], [0.0, 0.0, -1.532], [8.716, 4.358, -1.532], [8.716, 8.716, -1.532], [4.358, 0.0, -1.532], [4.358, 4.358, -1.532], [4.358, 8.716, -1.532], [6.537, 13.075, 0.0], [6.537, 4.358, 0.0], [6.537, 8.716, 0.0], [2.179, 0.0, 0.0], [2.179, 4.358, 0.0], [2.179, 8.716, 0.0], [6.537, 10.896, 1.544], [6.537, 2.179, 1.544], [6.537, 6.537, 1.544], [2.179, 10.896, 1.544], [2.179, 2.179, 1.544], [2.179, 6.537, 1.544], [0.0, 10.896, 3.088], [8.716, 2.179, 3.088], [8.716, 6.537, 3.088], [4.358, 10.896, 3.088], [4.358, 2.179, 3.088], [4.358, 6.537, 3.088], [0.0, 0.0, 4.62], [8.716, 4.358, 4.62], [8.716, 8.716, 4.62], [4.358, 0.0, 4.62], [4.358, 4.358, 4.62], [4.358, 8.716, 4.62], [6.537, 13.075, 6.152], [6.537, 4.358, 6.152], [6.537, 8.716, 6.152], [2.179, 0.0, 6.152], [2.179, 4.358, 6.152], [2.179, 8.716, 6.152], [6.549, 10.899, 7.763], [6.508, 2.177, 7.717], [6.552, 6.536, 7.644], [2.173, 10.895, 7.631], [2.206, 2.178, 7.742], [2.165, 6.531, 7.716], [4.41, 6.505, 9.179], [4.261, 10.91, 9.232], [8.662, 6.502, 9.238], [0.107, 10.893, 9.268], [8.699, 2.176, 9.248], [4.374, 2.179, 9.357], [4.356, 8.675, 10.688], [0.072, 8.664, 10.784], [8.637, 4.334, 10.818], [0.109, 0.028, 10.828], [4.498, 4.432, 10.856], [4.249, 13.027, 10.899], [6.533, 9.36, 12.134], [6.579, 12.292, 12.172], [2.182, 4.73, 12.224], [2.242, 7.959, 12.298], [6.578, 4.152, 12.536], [2.153, 0.543, 12.591], [5.04, 1.692, 14.072], [0.687, 11.255, 14.128], [2.211, 2.945, 14.185], [5.025, 7.824, 14.321], [0.442, 4.633, 14.702], [6.908, 5.63, 14.683], [2.514, 8.973, 14.683], [6.812, 12.536, 14.733], [8.61, 7.805, 14.816], [4.281, 11.141, 14.771], [8.604, 1.491, 14.878], [4.193, 4.687, 15.099], [6.998, 10.167, 16.387], [2.63, 0.344, 16.368], [2.581, 6.907, 16.57], [6.949, 3.534, 16.585], [4.309, 2.549, 16.928], [0.066, 12.404, 16.876], [0.029, 5.782, 17.003], [4.414, 9.081, 16.957], [1.803, 10.229, 17.185], [1.776, 3.609, 17.282], [6.095, 0.369, 17.27], [6.179, 6.917, 17.304], [0.146, 1.426, 18.756], [4.493, 11.277, 18.75], [0.169, 8.047, 18.764], [4.511, 4.723, 18.805], [1.894, 5.833, 19.246], [6.245, 2.494, 19.256], [1.871, 12.319, 19.241], [6.245, 9.099, 19.225], [8.012, 4.72, 19.574], [3.634, 1.438, 19.544], [7.984, 11.278, 19.508], [3.659, 8.011, 19.576], [2.038, 3.61, 21.114], [6.412, 0.346, 21.127], [2.021, 10.161, 21.062], [6.391, 6.872, 21.071], [3.798, 5.793, 21.404], [8.152, 2.588, 21.404], [3.797, 12.361, 21.423], [8.148, 9.054, 21.378], [1.155, 6.841, 21.866], [5.521, 3.592, 21.913], [1.154, 0.364, 21.897], [5.522, 10.135, 21.862]]}}, {"contact_face": "(001)", "contact_strains_percent": [2.5, 2.5], "area_angstrom2": 95.0, "formula": "Al23Ga21Pb33Rh21Sb40", "electron_barrier_eV": 0.44, "hole_barrier_eV": 0.41, "interface_energy_J_per_m2": 0.42, "depth_of_the_deepest_atom_whose_bonding_differs_from_the_bulks_angstrom": 4.5, "k_mesh": [4, 4, 1], "largest_force_eV_per_angstrom": 0.073, "relaxation_settled": true, "thickest_mixed_layer_angstrom": 0.8, "contact_atoms": 54, "contact_atoms_over_3.6_angstrom_from_the_semiconductors": 30, "structure_from_the_learned_potential": {"lattice_angstrom": [[4.358, 8.716, 0.0], [-8.716, 4.358, 0.0], [1.749, 1.875, 38.308]], "species": ["Rh", "Rh", "Rh", "Rh", "Pb", "Pb", "Pb", "Pb", "Pb", "Pb", "Pb", "Pb", "Rh", "Rh", "Rh", "Rh", "Al", "Al", "Al", "Al", "Al", "Rh", "Sb", "Sb", "Sb", "Sb", "Sb", "Ga", "Ga", "Ga", "Ga", "Ga", "Sb", "Sb", "Sb", "Sb", "Sb", "Al", "Al", "Al", "Al", "Al", "Sb", "Sb", "Sb", "Sb", "Sb", "Ga", "Ga", "Ga", "Ga", "Ga", "Sb", "Sb", "Sb", "Sb", "Sb", "Al", "Al", "Al", "Al", "Al", "Sb", "Sb", "Sb", "Sb", "Sb", "Ga", "Ga", "Ga", "Ga", "Ga", "Sb", "Sb", "Sb", "Sb", "Sb", "Al", "Al", "Al", "Al", "Al", "Sb", "Sb", "Sb", "Sb", "Sb", "Ga", "Ga", "Ga", "Ga", "Ga", "Sb", "Sb", "Sb", "Sb", "Sb", "Al", "Pb", "Al", "Al", "Ga", "Rh", "Rh", "Rh", "Rh", "Pb", "Pb", "Pb", "Pb", "Pb", "Pb", "Pb", "Pb", "Rh", "Rh", "Rh", "Rh", "Pb", "Pb", "Pb", "Pb", "Pb", "Pb", "Pb", "Pb", "Rh", "Rh", "Rh", "Rh", "Pb", "Pb", "Pb", "Pb", "Pb", "Pb", "Pb", "Pb"], "cartesian_positions_angstrom": [[-1.496, 9.419, -14.899], [2.674, 7.028, -14.943], [-3.656, 4.873, -14.859], [0.614, 2.65, -14.711], [-3.596, 7.383, -13.516], [-1.093, 4.744, -13.43], [-3.202, 11.024, -13.312], [-6.361, 8.86, -13.278], [-1.195, 0.901, -13.134], [-4.132, 2.383, -13.152], [0.479, 7.514, -13.079], [-6.32, 5.27, -12.937], [-1.741, 8.872, -12.257], [3.078, 7.031, -12.203], [-3.436, 5.0, -11.954], [0.3, 2.823, -11.891], [-2.036, 3.299, -10.937], [-2.145, 6.946, -10.852], [-6.479, 7.425, -10.439], [2.206, 5.77, -10.367], [-2.107, 9.982, -10.225], [-4.358, 8.816, -10.096], [-4.209, 11.614, -9.99], [-4.406, 5.993, -9.695], [-0.054, 2.346, -9.23], [-4.14, 2.115, -9.287], [-0.047, 6.518, -9.167], [-4.361, 4.21, -7.668], [-4.356, 8.74, -7.758], [-0.039, 0.048, -7.769], [-0.023, 4.43, -7.623], [0.051, 8.714, -7.69], [-6.537, 4.358, -6.152], [2.179, 4.358, -6.152], [2.179, 8.716, -6.152], [-2.179, 4.358, -6.152], [-2.179, 8.716, -6.152], [-2.179, 10.896, -4.608], [-6.537, 6.537, -4.608], [2.179, 6.537, -4.608], [-2.179, 2.179, -4.608], [-2.179, 6.537, -4.608], [-4.358, 2.179, -3.064], [-4.358, 6.537, -3.064], [-4.358, 10.896, -3.064], [0.0, 2.179, -3.064], [0.0, 6.537, -3.064], [-4.358, 4.358, -1.532], [-4.358, 8.716, -1.532], [0.0, 0.0, -1.532], [0.0, 4.358, -1.532], [0.0, 8.716, -1.532], [-6.537, 4.358, 0.0], [2.179, 4.358, 0.0], [2.179, 8.716, 0.0], [-2.179, 4.358, 0.0], [-2.179, 8.716, 0.0], [-2.179, 10.896, 1.544], [-6.537, 6.537, 1.544], [2.179, 6.537, 1.544], [-2.179, 2.179, 1.544], [-2.179, 6.537, 1.544], [-4.358, 2.179, 3.088], [-4.358, 6.537, 3.088], [-4.358, 10.896, 3.088], [0.0, 2.179, 3.088], [0.0, 6.537, 3.088], [-4.358, 4.358, 4.62], [-4.358, 8.716, 4.62], [0.0, 0.0, 4.62], [0.0, 4.358, 4.62], [0.0, 8.716, 4.62], [-6.537, 4.358, 6.152], [2.179, 4.358, 6.152], [2.179, 8.716, 6.152], [-2.179, 4.358, 6.152], [-2.179, 8.716, 6.152], [-2.131, 10.901, 7.69], [-6.534, 6.539, 7.693], [2.175, 6.53, 7.695], [-2.239, 2.179, 7.678], [-2.186, 6.538, 7.69], [-0.048, 2.16, 9.172], [-4.319, 10.874, 9.196], [-0.01, 6.542, 9.237], [-4.359, 6.521, 9.247], [0.002, 10.897, 9.313], [4.28, 8.702, 10.693], [-0.124, 4.313, 10.703], [-4.226, 8.72, 10.766], [-4.303, 4.372, 10.87], [0.031, 8.694, 10.846], [2.164, 4.396, 12.158], [-6.673, 4.503, 12.278], [2.24, 8.546, 12.456], [-2.073, 4.488, 12.466], [-2.134, 8.504, 12.536], [-2.944, 2.166, 13.436], [-4.846, 6.619, 13.616], [-1.674, 10.991, 13.682], [-4.431, 10.155, 13.737], [0.839, 6.353, 13.654], [-1.56, 6.433, 14.226], [-3.737, 12.281, 14.373], [-6.23, 8.937, 14.791], [-4.279, 2.269, 15.352], [-0.329, 8.371, 15.769], [-3.66, 4.924, 16.092], [-0.186, 4.76, 16.073], [2.725, 7.163, 16.1], [-6.792, 6.407, 16.217], [-1.673, 1.961, 16.269], [-3.854, 8.571, 16.368], [-2.343, 11.466, 16.564], [-1.911, 6.747, 17.439], [-8.569, 4.607, 17.534], [-6.395, 8.977, 17.697], [-4.069, 2.671, 17.988], [-2.281, 4.337, 19.144], [-4.567, 10.771, 19.121], [-1.574, 9.267, 19.055], [0.54, 2.816, 19.16], [0.533, 6.439, 19.017], [-5.962, 4.318, 19.275], [-4.589, 7.158, 19.158], [1.99, 9.346, 19.141], [-6.416, 8.997, 20.65], [-4.254, 2.285, 20.685], [-2.023, 6.778, 20.497], [-8.504, 4.667, 20.486], [-6.753, 6.417, 22.163], [-0.193, 8.558, 22.02], [2.698, 7.124, 22.037], [-3.772, 5.012, 22.108], [-3.88, 8.532, 22.112], [-1.658, 2.029, 22.105], [-0.176, 4.925, 22.097], [-2.383, 11.487, 22.066]]}, "structure_relaxed_in_r2scan": {"lattice_angstrom": [[4.358, 8.716, 0.0], [-8.716, 4.358, 0.0], [1.744, 1.917, 38.292]], "species": ["Rh", "Rh", "Rh", "Rh", "Pb", "Pb", "Pb", "Pb", "Pb", "Pb", "Pb", "Pb", "Rh", "Rh", "Rh", "Rh", "Al", "Al", "Al", "Al", "Al", "Rh", "Sb", "Sb", "Sb", "Sb", "Sb", "Ga", "Ga", "Ga", "Ga", "Ga", "Sb", "Sb", "Sb", "Sb", "Sb", "Al", "Al", "Al", "Al", "Al", "Sb", "Sb", "Sb", "Sb", "Sb", "Ga", "Ga", "Ga", "Ga", "Ga", "Sb", "Sb", "Sb", "Sb", "Sb", "Al", "Al", "Al", "Al", "Al", "Sb", "Sb", "Sb", "Sb", "Sb", "Ga", "Ga", "Ga", "Ga", "Ga", "Sb", "Sb", "Sb", "Sb", "Sb", "Al", "Al", "Al", "Al", "Al", "Sb", "Sb", "Sb", "Sb", "Sb", "Ga", "Ga", "Ga", "Ga", "Ga", "Sb", "Sb", "Sb", "Sb", "Sb", "Al", "Pb", "Al", "Al", "Ga", "Rh", "Rh", "Rh", "Rh", "Pb", "Pb", "Pb", "Pb", "Pb", "Pb", "Pb", "Pb", "Rh", "Rh", "Rh", "Rh", "Pb", "Pb", "Pb", "Pb", "Pb", "Pb", "Pb", "Pb", "Rh", "Rh", "Rh", "Rh", "Pb", "Pb", "Pb", "Pb", "Pb", "Pb", "Pb", "Pb"], "cartesian_positions_angstrom": [[-1.51, 9.331, -14.892], [2.704, 6.969, -14.975], [-3.641, 4.815, -14.885], [0.555, 2.613, -14.744], [-3.598, 7.332, -13.504], [-1.102, 4.708, -13.431], [-3.274, 10.913, -13.338], [-6.38, 8.839, -13.25], [-1.185, 0.895, -13.098], [-4.233, 2.406, -13.118], [0.487, 7.534, -13.062], [-6.343, 5.269, -12.929], [-1.762, 8.866, -12.23], [3.072, 7.015, -12.207], [-3.441, 4.97, -11.968], [0.304, 2.825, -11.89], [-2.042, 3.283, -10.903], [-2.188, 6.944, -10.838], [-6.486, 7.466, -10.43], [2.242, 5.812, -10.329], [-2.064, 10.034, -10.231], [-4.329, 8.829, -10.121], [-4.166, 11.643, -9.992], [-4.46, 5.962, -9.736], [-0.058, 2.366, -9.215], [-4.106, 2.132, -9.24], [-0.051, 6.538, -9.174], [-4.358, 4.245, -7.656], [-4.357, 8.768, -7.77], [-0.031, 0.05, -7.764], [-0.024, 4.454, -7.615], [0.049, 8.718, -7.67], [-6.537, 4.358, -6.152], [2.179, 4.358, -6.152], [2.179, 8.716, -6.152], [-2.179, 4.358, -6.152], [-2.179, 8.716, -6.152], [-2.179, 10.896, -4.608], [-6.537, 6.537, -4.608], [2.179, 6.537, -4.608], [-2.179, 2.179, -4.608], [-2.179, 6.537, -4.608], [-4.358, 2.179, -3.064], [-4.358, 6.537, -3.064], [-4.358, 10.896, -3.064], [0.0, 2.179, -3.064], [0.0, 6.537, -3.064], [-4.358, 4.358, -1.532], [-4.358, 8.716, -1.532], [0.0, 0.0, -1.532], [0.0, 4.358, -1.532], [0.0, 8.716, -1.532], [-6.537, 4.358, 0.0], [2.179, 4.358, 0.0], [2.179, 8.716, 0.0], [-2.179, 4.358, 0.0], [-2.179, 8.716, 0.0], [-2.179, 10.896, 1.544], [-6.537, 6.537, 1.544], [2.179, 6.537, 1.544], [-2.179, 2.179, 1.544], [-2.179, 6.537, 1.544], [-4.358, 2.179, 3.088], [-4.358, 6.537, 3.088], [-4.358, 10.896, 3.088], [0.0, 2.179, 3.088], [0.0, 6.537, 3.088], [-4.358, 4.358, 4.62], [-4.358, 8.716, 4.62], [0.0, 0.0, 4.62], [0.0, 4.358, 4.62], [0.0, 8.716, 4.62], [-6.537, 4.358, 6.152], [2.179, 4.358, 6.152], [2.179, 8.716, 6.152], [-2.179, 4.358, 6.152], [-2.179, 8.716, 6.152], [-2.139, 10.902, 7.695], [-6.537, 6.538, 7.701], [2.184, 6.53, 7.699], [-2.234, 2.182, 7.685], [-2.202, 6.536, 7.703], [-0.051, 2.173, 9.176], [-4.319, 10.864, 9.205], [-0.01, 6.553, 9.231], [-4.374, 6.523, 9.277], [-0.003, 10.903, 9.315], [4.277, 8.7, 10.679], [-0.14, 4.34, 10.694], [-4.235, 8.725, 10.802], [-4.336, 4.363, 10.902], [0.026, 8.699, 10.837], [2.145, 4.335, 12.192], [-6.727, 4.558, 12.306], [2.235, 8.528, 12.428], [-2.075, 4.485, 12.47], [-2.128, 8.511, 12.555], [-2.925, 2.145, 13.408], [-4.78, 6.612, 13.6], [-1.687, 11.01, 13.682], [-4.454, 10.171, 13.742], [0.846, 6.349, 13.625], [-1.537, 6.441, 14.226], [-3.742, 12.285, 14.402], [-6.23, 8.926, 14.83], [-4.27, 2.28, 15.303], [-0.336, 8.393, 15.772], [-3.606, 4.89, 16.089], [-0.142, 4.768, 16.07], [2.743, 7.138, 16.124], [-6.896, 6.441, 16.163], [-1.714, 1.924, 16.273], [-3.835, 8.539, 16.371], [-2.28, 11.507, 16.569], [-1.865, 6.675, 17.421], [-8.583, 4.594, 17.463], [-6.413, 9.021, 17.702], [-4.049, 2.658, 17.981], [-2.266, 4.329, 19.17], [-4.564, 10.776, 19.118], [-1.546, 9.259, 19.045], [0.585, 2.802, 19.165], [0.533, 6.423, 19.044], [-5.924, 4.315, 19.315], [-4.572, 7.182, 19.177], [1.994, 9.357, 19.163], [-6.415, 9.009, 20.631], [-4.216, 2.347, 20.664], [-1.996, 6.795, 20.465], [-8.498, 4.636, 20.411], [-6.781, 6.388, 22.179], [-0.176, 8.6, 22.031], [2.698, 7.136, 22.033], [-3.761, 5.004, 22.109], [-3.886, 8.495, 22.133], [-1.638, 2.05, 22.117], [-0.172, 4.945, 22.092], [-2.386, 11.444, 22.06]]}}, {"contact_face": "(110)", "contact_strains_percent": [4.8, -2.8], "area_angstrom2": 114.0, "formula": "Al24Ga26Pb49Rh17Sb54", "electron_barrier_eV": 0.64, "hole_barrier_eV": 0.21, "interface_energy_J_per_m2": 0.52, "k_mesh": [4, 2, 1], "largest_force_eV_per_angstrom": 0.081, "relaxation_settled": true, "thickest_mixed_layer_angstrom": 0.1, "contact_atoms": 66, "contact_atoms_over_3.6_angstrom_from_the_semiconductors": 54, "structure_from_the_learned_potential": {"lattice_angstrom": [[4.358, 4.358, 0.0], [-13.075, 13.075, 0.0], [-4.793, 1.436, 41.959]], "species": ["Pb", "Pb", "Pb", "Pb", "Pb", "Pb", "Pb", "Pb", "Pb", "Pb", "Pb", "Pb", "Pb", "Pb", "Pb", "Ga", "Ga", "Pb", "Sb", "Sb", "Sb", "Sb", "Sb", "Sb", "Al", "Al", "Al", "Al", "Al", "Al", "Sb", "Sb", "Sb", "Sb", "Sb", "Sb", "Ga", "Ga", "Ga", "Ga", "Ga", "Ga", "Sb", "Sb", "Sb", "Sb", "Sb", "Sb", "Al", "Al", "Al", "Al", "Al", "Al", "Sb", "Sb", "Sb", "Sb", "Sb", "Sb", "Ga", "Ga", "Ga", "Ga", "Ga", "Ga", "Sb", "Sb", "Sb", "Sb", "Sb", "Sb", "Al", "Al", "Al", "Al", "Al", "Al", "Sb", "Sb", "Sb", "Sb", "Sb", "Sb", "Ga", "Ga", "Ga", "Ga", "Ga", "Ga", "Sb", "Sb", "Sb", "Sb", "Sb", "Sb", "Al", "Al", "Al", "Al", "Al", "Al", "Sb", "Sb", "Sb", "Sb", "Sb", "Sb", "Ga", "Ga", "Ga", "Ga", "Ga", "Ga", "Sb", "Sb", "Sb", "Sb", "Sb", "Sb", "Pb", "Pb", "Rh", "Pb", "Pb", "Pb", "Pb", "Pb", "Pb", "Pb", "Pb", "Pb", "Pb", "Pb", "Rh", "Rh", "Rh", "Rh", "Rh", "Rh", "Rh", "Rh", "Pb", "Pb", "Pb", "Pb", "Pb", "Pb", "Pb", "Pb", "Pb", "Pb", "Pb", "Pb", "Pb", "Pb", "Pb", "Pb", "Pb", "Pb", "Pb", "Pb", "Rh", "Rh", "Rh", "Rh", "Rh", "Rh", "Rh", "Rh"], "cartesian_positions_angstrom": [[-6.113, 14.662, -17.65], [0.395, 8.177, -17.879], [-4.982, 9.261, -17.828], [1.481, 2.669, -17.648], [-9.418, 13.504, -16.376], [-3.876, 12.642, -16.403], [-0.724, 4.764, -16.407], [-8.282, 16.79, -16.343], [2.4, 5.996, -16.403], [-1.634, 10.358, -16.385], [-2.892, 7.114, -16.385], [-7.051, 11.376, -16.281], [0.008, 8.086, -14.25], [-4.382, 9.37, -14.223], [0.077, 1.502, -13.766], [-4.376, 12.195, -13.661], [0.007, 5.275, -13.659], [-8.738, 14.776, -13.523], [-6.556, 13.028, -12.401], [2.195, 4.346, -12.403], [-2.142, 4.346, -12.338], [-6.578, 8.662, -12.342], [-2.183, 8.693, -12.305], [-10.863, 13.057, -12.291], [-6.629, 10.869, -10.82], [-6.439, 15.174, -10.778], [-2.269, 6.52, -10.78], [-2.104, 10.866, -10.777], [2.204, 6.508, -10.777], [-10.908, 15.226, -10.73], [-4.372, 10.888, -9.318], [-0.025, 6.544, -9.283], [-8.674, 15.272, -9.261], [-0.006, 2.202, -9.194], [-8.702, 10.899, -9.168], [-4.364, 6.534, -9.161], [-4.361, 13.028, -7.704], [-8.717, 13.111, -7.688], [-0.002, 8.687, -7.688], [-4.361, 8.755, -7.699], [0.008, 0.001, -7.693], [-0.004, 4.398, -7.694], [-6.537, 13.075, -6.152], [-10.896, 13.075, -6.152], [-2.179, 8.716, -6.152], [-6.537, 8.716, -6.152], [2.179, 4.358, -6.152], [-2.179, 4.358, -6.152], [-6.537, 10.896, -4.608], [-6.537, 15.254, -4.608], [-2.179, 6.537, -4.608], [-2.179, 10.896, -4.608], [2.179, 2.179, -4.608], [2.179, 6.537, -4.608], [-4.358, 10.896, -3.064], [-8.716, 10.896, -3.064], [0.0, 6.537, -3.064], [-4.358, 6.537, -3.064], [-8.716, 15.254, -3.064], [0.0, 2.179, -3.064], [-4.358, 13.075, -1.532], [-8.716, 13.075, -1.532], [0.0, 8.716, -1.532], [-4.358, 8.716, -1.532], [0.0, 0.0, -1.532], [0.0, 4.358, -1.532], [-6.537, 13.075, 0.0], [-10.896, 13.075, 0.0], [-2.179, 8.716, 0.0], [-6.537, 8.716, 0.0], [2.179, 4.358, 0.0], [-2.179, 4.358, 0.0], [-6.537, 10.896, 1.544], [-6.537, 15.254, 1.544], [-2.179, 6.537, 1.544], [-2.179, 10.896, 1.544], [2.179, 2.179, 1.544], [2.179, 6.537, 1.544], [-4.358, 10.896, 3.088], [-8.716, 10.896, 3.088], [0.0, 6.537, 3.088], [-4.358, 6.537, 3.088], [-8.716, 15.254, 3.088], [0.0, 2.179, 3.088], [-4.358, 13.075, 4.62], [-8.716, 13.075, 4.62], [0.0, 8.716, 4.62], [-4.358, 8.716, 4.62], [0.0, 0.0, 4.62], [0.0, 4.358, 4.62], [-6.537, 13.075, 6.152], [-10.896, 13.075, 6.152], [-2.179, 8.716, 6.152], [-6.537, 8.716, 6.152], [2.179, 4.358, 6.152], [-2.179, 4.358, 6.152], [-6.574, 10.884, 7.717], [-6.489, 15.252, 7.694], [-2.18, 6.544, 7.692], [-2.291, 10.887, 7.656], [2.193, 2.184, 7.719], [2.265, 6.543, 7.688], [-4.452, 6.534, 9.108], [-8.661, 15.225, 9.225], [0.06, 6.632, 9.175], [-4.408, 10.803, 9.273], [-8.725, 10.876, 9.307], [0.04, 2.224, 9.326], [-12.974, 13.009, 10.788], [-4.412, 12.986, 10.793], [0.028, 4.53, 10.785], [-4.49, 8.563, 10.799], [-8.629, 13.104, 10.855], [-0.074, 8.814, 10.729], [2.274, 4.514, 12.286], [-2.262, 5.239, 12.216], [-10.793, 12.996, 12.372], [-6.679, 8.49, 12.416], [-2.226, 8.269, 12.32], [-6.497, 12.754, 12.466], [-1.006, 2.651, 13.475], [-3.94, 10.418, 13.998], [-6.712, 10.593, 13.946], [-9.556, 10.716, 14.021], [2.087, 2.268, 14.22], [-3.926, 3.779, 14.458], [-7.349, 8.735, 16.064], [-0.053, 5.041, 16.273], [-2.356, 7.367, 16.262], [-11.983, 12.712, 16.264], [-5.404, 6.199, 16.158], [-8.757, 14.016, 16.252], [-6.378, 11.97, 16.235], [-1.26, 1.818, 16.447], [1.535, 5.708, 18.726], [-10.371, 13.406, 18.601], [-4.797, 12.439, 18.466], [-3.843, 6.847, 18.66], [-0.621, 3.52, 18.674], [-8.201, 15.578, 18.655], [-6.992, 10.234, 18.56], [-1.652, 9.053, 18.587], [-3.307, 4.112, 17.717], [-4.311, 9.625, 17.601], [-9.754, 10.748, 17.615], [2.115, 3.009, 17.774], [-1.147, 6.296, 19.317], [-0.032, 0.825, 19.412], [-7.595, 12.908, 19.306], [-6.517, 7.453, 19.244], [1.039, 4.089, 21.005], [-10.868, 11.772, 20.916], [-5.391, 10.741, 20.846], [-4.385, 5.191, 20.941], [-2.243, 3.027, 20.998], [-9.836, 15.039, 20.974], [-8.668, 9.647, 20.862], [-3.294, 8.503, 20.9], [0.01, 0.848, 22.61], [-7.592, 12.87, 22.498], [-6.555, 7.431, 22.456], [-1.15, 6.289, 22.585], [-0.586, 3.563, 23.289], [-8.129, 15.594, 23.221], [-7.072, 10.164, 23.247], [-1.689, 9.021, 23.205], [1.591, 5.758, 23.274], [-10.296, 13.386, 23.282], [-4.881, 12.344, 23.18], [-3.902, 6.852, 23.23]]}, "structure_relaxed_in_r2scan": {"lattice_angstrom": [[4.358, 4.358, 0.0], [-13.075, 13.075, 0.0], [-4.785, 1.434, 41.856]], "species": ["Pb", "Pb", "Pb", "Pb", "Pb", "Pb", "Pb", "Pb", "Pb", "Pb", "Pb", "Pb", "Pb", "Pb", "Pb", "Ga", "Ga", "Pb", "Sb", "Sb", "Sb", "Sb", "Sb", "Sb", "Al", "Al", "Al", "Al", "Al", "Al", "Sb", "Sb", "Sb", "Sb", "Sb", "Sb", "Ga", "Ga", "Ga", "Ga", "Ga", "Ga", "Sb", "Sb", "Sb", "Sb", "Sb", "Sb", "Al", "Al", "Al", "Al", "Al", "Al", "Sb", "Sb", "Sb", "Sb", "Sb", "Sb", "Ga", "Ga", "Ga", "Ga", "Ga", "Ga", "Sb", "Sb", "Sb", "Sb", "Sb", "Sb", "Al", "Al", "Al", "Al", "Al", "Al", "Sb", "Sb", "Sb", "Sb", "Sb", "Sb", "Ga", "Ga", "Ga", "Ga", "Ga", "Ga", "Sb", "Sb", "Sb", "Sb", "Sb", "Sb", "Al", "Al", "Al", "Al", "Al", "Al", "Sb", "Sb", "Sb", "Sb", "Sb", "Sb", "Ga", "Ga", "Ga", "Ga", "Ga", "Ga", "Sb", "Sb", "Sb", "Sb", "Sb", "Sb", "Pb", "Pb", "Rh", "Pb", "Pb", "Pb", "Pb", "Pb", "Pb", "Pb", "Pb", "Pb", "Pb", "Pb", "Rh", "Rh", "Rh", "Rh", "Rh", "Rh", "Rh", "Rh", "Pb", "Pb", "Pb", "Pb", "Pb", "Pb", "Pb", "Pb", "Pb", "Pb", "Pb", "Pb", "Pb", "Pb", "Pb", "Pb", "Pb", "Pb", "Pb", "Pb", "Rh", "Rh", "Rh", "Rh", "Rh", "Rh", "Rh", "Rh"], "cartesian_positions_angstrom": [[-6.11, 14.661, -17.568], [0.389, 8.2, -17.855], [-4.976, 9.256, -17.784], [1.478, 2.676, -17.55], [-9.444, 13.51, -16.402], [-3.873, 12.647, -16.373], [-0.727, 4.763, -16.369], [-8.317, 16.798, -16.374], [2.386, 6.005, -16.4], [-1.641, 10.362, -16.341], [-2.898, 7.108, -16.344], [-7.09, 11.382, -16.308], [0.046, 8.06, -14.284], [-4.436, 9.379, -14.254], [0.098, 1.465, -13.822], [-4.374, 12.238, -13.644], [0.01, 5.223, -13.637], [-8.733, 14.747, -13.556], [-6.566, 13.03, -12.381], [2.209, 4.346, -12.372], [-2.15, 4.341, -12.32], [-6.572, 8.66, -12.314], [-2.187, 8.696, -12.363], [-10.854, 13.051, -12.3], [-6.617, 10.87, -10.799], [-6.447, 15.179, -10.763], [-2.253, 6.542, -10.789], [-2.114, 10.841, -10.78], [2.195, 6.509, -10.758], [-10.906, 15.216, -10.723], [-4.368, 10.882, -9.296], [-0.028, 6.549, -9.262], [-8.678, 15.272, -9.243], [-0.006, 2.201, -9.186], [-8.703, 10.895, -9.162], [-4.362, 6.533, -9.172], [-4.357, 13.031, -7.696], [-8.716, 13.104, -7.682], [-0.0, 8.698, -7.682], [-4.361, 8.744, -7.694], [0.008, 0.003, -7.684], [-0.005, 4.393, -7.686], [-6.537, 13.075, -6.152], [-10.896, 13.075, -6.152], [-2.179, 8.716, -6.152], [-6.537, 8.716, -6.152], [2.179, 4.358, -6.152], [-2.179, 4.358, -6.152], [-6.537, 10.896, -4.608], [-6.537, 15.254, -4.608], [-2.179, 6.537, -4.608], [-2.179, 10.896, -4.608], [2.179, 2.179, -4.608], [2.179, 6.537, -4.608], [-4.358, 10.896, -3.064], [-8.716, 10.896, -3.064], [0.0, 6.537, -3.064], [-4.358, 6.537, -3.064], [-8.716, 15.254, -3.064], [0.0, 2.179, -3.064], [-4.358, 13.075, -1.532], [-8.716, 13.075, -1.532], [0.0, 8.716, -1.532], [-4.358, 8.716, -1.532], [0.0, 0.0, -1.532], [0.0, 4.358, -1.532], [-6.537, 13.075, 0.0], [-10.896, 13.075, 0.0], [-2.179, 8.716, 0.0], [-6.537, 8.716, 0.0], [2.179, 4.358, 0.0], [-2.179, 4.358, 0.0], [-6.537, 10.896, 1.544], [-6.537, 15.254, 1.544], [-2.179, 6.537, 1.544], [-2.179, 10.896, 1.544], [2.179, 2.179, 1.544], [2.179, 6.537, 1.544], [-4.358, 10.896, 3.088], [-8.716, 10.896, 3.088], [0.0, 6.537, 3.088], [-4.358, 6.537, 3.088], [-8.716, 15.254, 3.088], [0.0, 2.179, 3.088], [-4.358, 13.075, 4.62], [-8.716, 13.075, 4.62], [0.0, 8.716, 4.62], [-4.358, 8.716, 4.62], [0.0, 0.0, 4.62], [0.0, 4.358, 4.62], [-6.537, 13.075, 6.152], [-10.896, 13.075, 6.152], [-2.179, 8.716, 6.152], [-6.537, 8.716, 6.152], [2.179, 4.358, 6.152], [-2.179, 4.358, 6.152], [-6.579, 10.882, 7.722], [-6.5, 15.251, 7.703], [-2.178, 6.544, 7.696], [-2.281, 10.89, 7.659], [2.197, 2.188, 7.728], [2.255, 6.541, 7.7], [-4.444, 6.533, 9.12], [-8.666, 15.21, 9.249], [0.053, 6.64, 9.205], [-4.407, 10.812, 9.269], [-8.732, 10.861, 9.317], [0.034, 2.212, 9.334], [-12.982, 13.002, 10.804], [-4.419, 12.978, 10.807], [0.009, 4.516, 10.788], [-4.49, 8.586, 10.779], [-8.66, 13.071, 10.864], [-0.075, 8.828, 10.761], [2.256, 4.488, 12.288], [-2.27, 5.268, 12.261], [-10.813, 12.996, 12.415], [-6.657, 8.474, 12.407], [-2.258, 8.285, 12.312], [-6.519, 12.722, 12.472], [-0.984, 2.617, 13.45], [-3.943, 10.424, 14.064], [-6.711, 10.553, 13.955], [-9.576, 10.684, 14.052], [2.067, 2.289, 14.287], [-3.871, 3.771, 14.516], [-7.389, 8.73, 16.112], [-0.056, 5.051, 16.31], [-2.34, 7.379, 16.285], [-12.004, 12.699, 16.294], [-5.358, 6.222, 16.206], [-8.758, 14.029, 16.278], [-6.409, 11.961, 16.255], [-1.279, 1.861, 16.456], [1.56, 5.743, 18.752], [-10.399, 13.422, 18.593], [-4.766, 12.454, 18.397], [-3.836, 6.819, 18.688], [-0.604, 3.522, 18.674], [-8.24, 15.565, 18.68], [-6.986, 10.23, 18.55], [-1.635, 9.07, 18.605], [-3.298, 4.133, 17.698], [-4.278, 9.638, 17.542], [-9.759, 10.769, 17.545], [2.113, 3.029, 17.76], [-1.129, 6.312, 19.292], [-0.019, 0.829, 19.404], [-7.592, 12.896, 19.278], [-6.509, 7.464, 19.23], [1.051, 4.09, 20.984], [-10.861, 11.777, 20.867], [-5.388, 10.758, 20.801], [-4.378, 5.198, 20.942], [-2.233, 3.049, 20.983], [-9.849, 15.04, 20.96], [-8.659, 9.652, 20.82], [-3.285, 8.516, 20.85], [0.02, 0.838, 22.589], [-7.571, 12.851, 22.446], [-6.571, 7.471, 22.404], [-1.156, 6.327, 22.549], [-0.582, 3.578, 23.218], [-8.106, 15.562, 23.149], [-7.062, 10.165, 23.23], [-1.703, 9.083, 23.15], [1.593, 5.769, 23.19], [-10.258, 13.358, 23.216], [-4.88, 12.363, 23.147], [-3.937, 6.899, 23.168]]}}], "notes_on_the_results": {"notes": ["the search could add or remove atoms at the chemical potentials given, as if from a reservoir, and the interface energy includes what that gained; had the two crystals been their only source, with pure elements left over or the alloy's proportions shifted, the same cells would give 0.53 J/m², or less if those elements reacted in turn", "along (001) this ordered alloy is a stack of pure planes, and the search tried only three of each face's four endings, so which parent compound's layer meets the contact, and a surplus of up to a plane, may come from that limit or from only a slight preference"]}, "run_times": ["structure search with the learned potential PET-MAD, 3 runs (138 to 180 atoms): 837 to 929 s each on 16 vCPUs (AMD EPYC).", "r²SCAN relaxation in our DFT code, 2 runs (170 to 180 atoms): 171 to 218 s each on 60 vCPUs (AMD EPYC, Intel Xeon).", "r²SCAN single point in our DFT code (180 atoms): 410 s on 60 vCPUs (AMD EPYC).", "r²SCAN relaxation in our DFT code (138 atoms): 175 s on 16 vCPUs (AMD EPYC).", "r²SCAN single point in our DFT code, 2 runs (138 to 170 atoms): 143 to 175 s each on 60 vCPUs (AMD EPYC)."]}